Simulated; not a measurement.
{"formula": "SmOF", "space_group": "R-3m", "property": "point defect", "of": {"defect": "Hf on Sm's site"}, "method": {"name": "HSE06 supercell at one k-point, with the atoms held where r²SCAN left them after a search in PBEsol, and corrected for its size", "program": "VASP 6.6.1, with our DFT code for the band gap and the permittivities, and pydefect 0.10.1 for the correction"}, "notes": ["Charges from +1 to −1 were calculated, in a supercell of 66 atoms whose images lie 10.3 Å apart. There, at one mean-value k-point, away from Γ, VASP relaxed ten defect structures with PBEsol, and then, with r²SCAN, the best at each charge that the defect held. A relaxation stops, often at its first step in the second functional, once it is predicted to gain under 4 meV more in the first or 8 meV in the second, and that gain is counted. One that runs out of steps may have up to 50 meV left. The size correction (after Kumagai and Oba) uses a static permittivity of 11.7 to 12.7 by axis.", "Where Hf has a partly filled d or f shell, its levels are less sure, since its structures and spins come from semilocal functionals, and a hybrid too can misplace such a shell.", "Each charge's spin was chosen at a k-point that splits degenerate levels, and in PBEsol unless another came close there, so a higher one may be the true one. Only the nearest neighbours are listed, so longer bonds may be left out.", "Spin–orbit coupling is left out, though it is strong in the 5d shell of Hf, so any level or spin that involves that shell is less sure.", "The remaining notes are on the crystal's structure and ground state.", "Sm is calculated as trivalent, with its 4f electrons held in the core, so their moment and levels are left out. Its PAW file is pslibrary's, regenerated with an added f projector that was set by agreement with VASP.", "Sm's empty 4f level may really lie below the conduction band, and narrow the gap.", "The gap in r²SCAN is usually too narrow, unless a real 4f level lies inside it."], "caution": "Some of these results are doubtful; see the notes after them.", "structure": {"cell": {"a": 3.898, "c": 19.401}, "sites": [["Sm", "6c", 0, 0, 0.2419], ["O", "6c", 0, 0, 0.1215], ["F", "6c", 0, 0, 0.3697]], "relaxed_in": "r²SCAN", "starting_structure": "a calculated one from the Materials Project"}, "values": {"host_band_gap_eV": 6.24, "stable_charges": null, "transition_levels": [{"charges": "+1/-1", "above_valence_band_eV": null, "below_conduction_band_eV": null}]}, "ground_state": {"method": "r²SCAN", "program": "our DFT code", "energy_above_hull_meV_per_atom": 0, "magnetic_order_without_4f_moments": "none"}, "notes_on_the_results": {"notes": ["VASP then ran HSE06 on two of the defect's structures and on the perfect cell, with the atoms held. Those are the states that were stable in r²SCAN or might become so, with any other spin that lay lowest in PBEsol but that neither of the two could hold, and the hybrid hasn't tested any other charge. The valence-band top is the perfect cell's highest level, moved by r²SCAN's step from its k-point to the true top, and the gap of 6.2 eV is HSE06's by our DFT code. The 4f electrons of Sm are held in the core, so any band edge, level or trapping that they would bring is left out.", "The study in r²SCAN has these doubts. At a charge of −1, but for the move of the conduction-band bottom to HSE06's, electrons are bound hardly more deeply than in the perfect crystal, if at all, and may lie on the host. So that charge isn't counted. Whether a charge more negative than 0 is stable isn't known, since that turns on an energy that this method can't give. The hybrid ran only on its structures, so a level beside a charge of −1 isn't settled here either.", "As the Fermi level rises through the gap, the defect's charge seems to go from +1 to −1. (+1/−1) isn't settled: at a charge of 0, the search for a trapped electron found only one that has at most a quarter of its orbital on any one atom, and whose depth this method can't give. Such a carrier can still be a small polaron that one atom shares with its neighbours. By r²SCAN or r²SCAN+rVV10, with the self-interaction taken out, most that we examined had over two thirds of their orbital on seven atoms. Whatever that state's energy, the charges +1 and −1 cross 5.47 eV above the valence-band top and 0.77 eV below the conduction-band bottom, so the donor level is at least that deep. The charge of −1 may not be stable at all, since the state at a charge of 0 may lie lower.", "Counting from the valence-band top, the study from r²SCAN's energies, in the same gap, has (+1/−1) unsettled at 5.45 eV. Not all of that study's levels are settled.", "At a charge of +1, it has 4 O at 2.03 to 2.06 Å and 4 F at 2.45 to 2.61 Å, where Sm had 4 O at 2.33 Å and 4 F at 2.49 Å. At a charge of −1, it has 4 O at 2.00 to 2.09 Å and 2 F at 2.26 to 2.45 Å, where Sm had 4 O at 2.33 Å and 4 F at 2.49 Å (of which 2 F are now 2.71 to 2.77 Å away).", "HSE06 often makes so wide a gap too narrow, by a few tenths of an eV or, in the widest, by over 2 eV, so levels may lie further from one edge or both than is given, and one just inside the true gap may be missed."], "on_the_method": {"known_error": "Twenty donors' levels were 0.13 eV from measured ones on average, but the eight deeper than 0.1 eV were 0.3 off and the worst 1.2."}}, "run_times": {"this_property": ["Our DFT code, r²SCAN single point (6 atoms, 108 k-points): 3 s on 4 vCPUs (Intel Xeon 6975P-C).", "Our DFT code, HSE06 single point with band energies (6 atoms, 64 k-points, bands at 2 k-points): 18 s on 16 vCPUs (Intel Xeon).", "Our DFT code, r²SCAN single point with band energies (6 atoms, 256 k-points, bands at 4 k-points): 9 s on 4 vCPUs (Intel Xeon Platinum 8259CL).", "Our DFT code, r²SCAN DFPT Γ-point phonons, permittivity and Born charges with their ground state (6 atoms, 108 k-points): 70 s on 4 vCPUs (AMD EPYC).", "pydefect, finite-size charge corrections, 20 runs: 2 to 4 s each on 4 vCPUs (AMD EPYC), summing to 55 s.", "Its runs, timed or not, include those on the perfect crystal, and the semilocal search for the defect's structures."]}}